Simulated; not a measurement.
{"formula": "Eu2CuO4", "space_group": "I4/mmm", "property": "refractive index and optical absorption", "method": {"name": "r²SCAN by independent particles, moved to HSE06's gap, without excitons, local fields, phonons or spin–orbit coupling", "program": "dft", "known_error": "We have no test on magnets, and in our tests on 54 other crystals with direct gaps over 1.2 eV, it missed the refractive index measured below the gap by 3% on average."}, "notes": ["Spin–orbit coupling, which is left out, splits a partly filled f shell, and may change the gap and this spectrum markedly.", "HSE06 can hold up moments and open a false gap in a compound of more than divalent copper that is really a metal.", "The onsets share the error of HSE06's gap. In our tests on 44 magnetic insulators of 3d metals, HSE06 missed the measured gap, mostly an edge of absorption, by 0.7 eV on average, and was usually too wide.", "The remaining notes are on the crystal's structure and ground state.", "r²SCAN puts Eu's filled 4f levels too high, which narrows the gap of a compound of divalent Eu or closes it, and its volume can be 5% too small. It also binds trivalent Eu too weakly, by about 0.6 eV for each Eu atom beyond its usual error, in our test against measurement.", "Beside the open 4f shell of trivalent Ce, Eu or Yb, the gap in r²SCAN usually opens at the 4f levels, and was 4 to 8 times too narrow in our tests on five oxides.", "r²SCAN can choose the wrong magnetic order, or give one to a crystal that really has none."], "caution": "Some of these results are doubtful; see the notes after them.", "values": {"refractive_index_at_long_wavelengths": 2.31, "electronic_permittivity": 5.32, "refractive_index_at_589_nm": 2.45, "refractive_index_at_589_nm_by_polarisation": {"across c": 2.6, "along c": 2.14}, "birefringence_at_long_wavelengths": 0.353, "birefringence_at_589_nm": 0.462, "abbe_number": null, "onset_of_direct_absorption_at_1_per_μm_eV": 3.06, "onset_above_band_gap_eV": 0.56, "onset_of_direct_absorption_at_10_per_μm_eV": 3.35, "direct_absorption_at_589_nm_per_μm": 0, "efficiency_of_an_ideal_solar_cell_0.5_μm_thick_by_direct_absorption_percent": 3.2}, "structure": {"cell": {"a": 3.885, "c": 11.935}, "sites": [["Eu", "4e", 0, 0, 0.3515], ["Cu", "2a", 0, 0, 0], ["O", "4c", 0, 0.5, 0], ["O", "4d", 0, 0.5, 0.25]], "relaxed_in": "r²SCAN", "starting_structure": "a calculated one from the Materials Project"}, "ground_state": {"method": "r²SCAN", "program": "dft", "energy_above_hull_meV_per_atom": 0, "magnetic_order": "antiferromagnetic"}, "notes_on_the_results": {"notes": ["Every transition is moved up by 2.46 eV, which makes the least direct gap 2.89 eV, as in HSE06. The band gap in HSE06 is 2.50 eV, and without phonons nothing is absorbed between the two.", "The transition across r²SCAN's least direct gap is forbidden or nearly so: its Kane energy 2|p|²/m is under 0.01 eV. No transition at that point up to 3.0 eV higher has a mean Kane energy of 1 eV.", "Some polarisation reaches 1 per μm at 3.04 eV, and at 3.14 eV all of them do, a spread of 0.10 eV. By axis, it is first reached at 3.05 eV across c and 3.14 eV along c.", "Up to 10 eV, the mean ε₂, smoothed by 0.1 eV, has peaks of 11 at 3.9 eV and 4.2 at 9.2 eV.", "The mean index rises by 0.1452 from 656 to 486 nm, for an Abbe number of 10.0, which doesn't count, since with phonons the crystal would absorb some of that light across its indirect gap.", "Sunlight (AM1.5G) offers 6.2 mA/cm² above the band gap of 2.50 eV, of which a film 500 nm thick on a mirror, with no reflection at its front, absorbs 1.6 by direct transitions. With only the radiative loss of a perfect absorber with that gap, a film's efficiency would be 3.2%. With so indirect a gap a real film also absorbs with a phonon's help, as silicon does, and could be far more efficient. That is as uncertain as the absorption near the edge.", "The shift exceeds the gap that it corrects, so the strength of the absorption near the edge is uncertain. Where that absorption is strong, the index is uncertain too, even at long wavelengths. In a magnet one shift for all transitions is crude, and those within an ion's own shell, which colour many such crystals, are missing. r²SCAN misplaces the f levels of Eu, so the transitions from or to them are unreliable.", "The order of its spins splits polarisations that the given structure makes alike, so the spread of the onsets is unsure, and the birefringence may owe something to that order.", "The remaining notes are on the crystal's structure and ground state.", "Its Eu has a moment of about 6 μB, which marks it as trivalent, or nearly so. The real trivalent ion has no moment in its ground state, since its orbital moment, which is left out here, cancels its spin. r²SCAN also puts its one empty majority-spin 4f level at or just above the Fermi level, which closes any real gap or makes it far too narrow."]}, "run_times": {"this_property": ["HSE06 single point with band energies (14 atoms, 36 k-points, bands at 10 k-points, spin-polarised): 27 s on 16 vCPUs (AMD EPYC).", "r²SCAN single point with independent-particle optics (14 atoms, 600 k-points, 300-point k-mesh for the optics, 166 bands, k·p interpolation between the k-points, spin-polarised): 91 s on 16 vCPUs (AMD EPYC).", "r²SCAN single point with independent-particle optics (14 atoms, 600 k-points, 1 k-point for the optics, 65 empty bands, spin-polarised): 81 s on 16 vCPUs (AMD EPYC).", "Together these used 53 vCPU-minutes."]}}